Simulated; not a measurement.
{"formula": "NiCl2", "space_group": "R-3m", "property": "the electronic and static permittivities, Born charges and optical vibrations at Γ", "method": {"name": "the dielectric response, starting from the crystal as relaxed in B3LYP", "program": "our DFT code", "run_in": "B3LYP", "as_run": ["Our DFT code calculated the response to a field and the vibrations at Γ by perturbation theory in B3LYP, for the relaxed crystal, in its magnetic order. The force constants come from a coarser k-mesh than usual, on which soft polar vibrations come out too soft."], "by_quantity": ["birefringence: B3LYP, of the electrons alone, at long wavelengths; in size", "refractive index: B3LYP, of the electrons alone, at long wavelengths"], "in_general": "Perturbation theory gives the electronic permittivity and, except in most magnets, the Born charges. Where it can't take the ground state's functional, another stands in. Harmonic vibrations give the ions' part. Against measurements, r²SCAN's electronic permittivity was typically 5% off (HSE06's 2%), at worst 31% high or 66% low, and the top frequency 3%. Across 120 crystals, r²SCAN's static permittivity was typically 4% off below 20, and 21% above. Our DFT code gives the electrons' response and force constants. A repeat uses VASP. Our own scripts take slopes where runs give only forces or Berry phases, impose symmetry and sum rules, find the modes, and apply Gonze and Lee's formulas."}, "notes": ["Our DFT code calculated the response to a field and the vibrations at Γ by perturbation theory in B3LYP, for the relaxed crystal, in its magnetic order. The force constants come from a coarser k-mesh than usual, on which soft polar vibrations come out too soft."], "caution": "Some of these results are doubtful; see the notes after them.", "structure": {"cell": {"a": 3.555, "c": 25.58}, "sites": [["Ni", "3a", 0, 0, 0], ["Cl", "6c", 0, 0, 0.2816]], "relaxed_in": "B3LYP", "starting_structure": "a measured one from the Crystallography Open Database"}, "values": {"electronic_permittivity": 2.61, "static_permittivity": 4.2, "refractive_index": 1.615, "birefringence": 0.375, "lowest_optical_vibration_at_Γ_in_cm⁻¹": 157, "highest_vibration_at_Γ_without_the_longitudinal_shift_in_cm⁻¹": 274, "highest_vibration_at_Γ_with_the_longitudinal_shift_in_cm⁻¹": 282}, "notes_on_the_results": {"notes": ["Electronic permittivity ε∞, with the ions held: 2.99 in the plane of a and b and 1.84 along c, with a mean of 2.61. Well below the gap and above the vibrations, the mean gives a refractive index of 1.615, and the birefringence is 0.375, with the lower index for a field along c.", "Born charges in e, as means over directions: Ni +1.79 (principal values +0.69, +2.35 and +2.35), Cl −0.90 (principal values −1.17, −1.17 and −0.34).", "Static permittivity, with the ions free and the cell held: 5.28 in the plane of a and b and 1.94 along c, with a mean of 4.17. Of the 1.56 that the ions add to the mean, 1.53 comes from the vibration at 199 cm⁻¹ (kinetic energy 55% Ni and 45% Cl). The polar vibrations' mean frequency, weighted by what each adds and taken over inverse squares, is 200 cm⁻¹.", "Optical vibrations at Γ, without the longitudinal shift, in cm⁻¹: 157 (×2), 199* (×2), 249, 274*. Those marked * are infrared-active. The lowest one's kinetic energy is 100% Cl, and the highest one's 55% Ni and 45% Cl. With the field that a long polar wave brings, the highest frequency in any direction is 282 cm⁻¹."], "on_the_method": {"caveats": ["Its layers, chains or molecules are all but unbound in this functional, so its volume probably depends on where the relaxation stopped."]}}, "run_times": {"this_calculation": ["Our DFT code, B3LYP DFPT Γ-point phonons with their ground state (6 atoms, 49 k-points, spin-polarised): 18 min on 32 vCPUs (AMD EPYC).", "Our DFT code, B3LYP single point (6 atoms, 25 k-points, spin-polarised): 18 s on 16 vCPUs (AMD EPYC).", "Our DFT code, B3LYP DFPT permittivity and Born charges with their ground state (6 atoms, 25 k-points, spin-polarised): 4.2 min on 16 vCPUs (AMD EPYC).", "Together these used 11 vCPU-hours."]}}